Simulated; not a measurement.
{"film": "amorphous In–Ga–Zn oxide (In:Ga:Zn = 2:2:1)", "defect": "one added H", "series": "Added H atoms in amorphous In–Ga–Zn oxide (In:Ga:Zn = 2:2:1), from site to site", "method": "Plane-wave PAW DFT in our DFT code, at the one k-point (¼, ¼, ¼) and at the film's own fixed lattice. r²SCAN found the structures, with the middle of a smooth cutoff at 330 eV in the searches and then at 540 eV. HSE06, DD-PBE0 and HISS are single points at those structures, at 510 eV. DD-PBE0 has 1/ε∞ = 0.278 of exact exchange, by the film's calculated ε∞, and HISS is a double range-separated hybrid. An even number of electrons was relaxed without spin, and then tested for a lower magnetic state in r²SCAN, but in the hybrids only at saddles with a narrow gap. \"HSE06, relaxed\" is no single point, but has each structure converged again in HSE06. At each charge DFT relaxed starting structures about the site, and for a full shell that stayed there a learned potential proposed more. The lowest form at the site was taken, which needn't be the lowest in the cell. Where hops were searched, it then settled, step by step, into any lower minimum that it reaches with its electrons kept, either over less than 0.2 eV or, if that minimum is no hop away, by a way no higher than its lowest hop. Values are for the settled form unless they say otherwise. H was searched throughout one sphere, of radius 3.5 Å about an O, so its forms lie at different places. At +1 it's a hydroxyl. At −1 it was searched as H⁻ on metal, and separately as a hydroxyl beside two electrons that metals trap within 4.2 Å of the H, and a level takes the lower of those in each method unless it says otherwise. That second search mostly began by drawing two metals together as the O between them made way. It had no learned potential, hops or settling, so how fast its form arises is unknown, and charge 0 wasn't started from it. A hop moves an O or H by over 1.5 Å to another site, or changes what an H is bonded to. It keeps any trapped electrons at every minimum and saddle on its way, and in r²SCAN has a barrier back of at least 0.15 eV. Its barrier is r²SCAN's highest saddle over the start, with no zero-point energy or correction for images. Where it has several, those within 0.1 eV of that one were tested too, and some lower ones, as where its prefactor is large. Its rate adds the waiting time over any of them that lengthens the wait by a quarter or more in some method. An untested one may still be the slowest. A rate is along that one way, and counts no time in any minimum but the start. A hop's end may fall further. A single hop may be undone, so these aren't the activation energies of diffusion. Climbing-image nudged elastic bands (NEBs) ran towards the likeliest neighbouring minima. A saddle was sought at each hump, and any that converged was relaxed down both sides, until saddles, or NEBs with no hump, joined the two ends, or a few rounds had run. The lowest hops found are given, with each sort of end in turn. Rates are from harmonic transition-state theory with quantum modes and no thermal expansion, times Skodje and Truhlar's tunnelling factor for a parabolic barrier. A prefactor is one saddle's rate divided by exp(−barrier/kT), so it includes the zero-point energy, which the barrier leaves out. Every method's rate has r²SCAN's prefactor, in which any other mode within 15 cm⁻¹ of zero counts as 15. The modes are the whole cell's, at the lower cutoff. Structures and charges are r²SCAN's. In, Ga and Zn count as bonded to O within 2.65, 2.35 and 2.5 Å, and to H within 2.45, 2.2 and 2.25. A bond to O is broken or made if it passes that by 0.15 Å on both sides. Coordinates are in Å from the O, the vacant site, the H or the middle of two H.", "film's_making": "The film is modelled by 8 cubic, periodic and stoichiometric cells of 168 atoms, with no surface and no hydrogen of their own. A learned potential cooled each from a melt, at 10 K/ps from 1,900 to 700 K, at no pressure. r²SCAN relaxed the cells to zero pressure, though a cube keeps a shear stress of about 1 GPa, and aged them: it put a vacancy (neutral, and +2) or a proton at each O, or a hydride beside each metal atom, relaxed, undid that and relaxed again, and kept any form that was over 0.04 eV lower with no O–O or metal–metal bond. A wider search can still find lower ones. A sputtered or ALD film isn't made so, and its structure may differ.", "known_errors": "At 34 sites r²SCAN's search was repeated with twice the effort and another seed. Of their 50 lowest barriers, 37 stayed within 0.05 eV. The rest moved by a median of 24%, and three several-fold, mostly as the defect began in another form. At the full cutoff and with opposite finite differences, 12 hops' r²SCAN prefactors moved by 0.08 of a decade (root mean square; 20%), but the harmonic approximation itself wasn't tested. Converged again in cells eight times as large, in r²SCAN at the lower cutoff, 61 barriers moved by 0.10 eV (root mean square; 12% of their mean), and most where the defect rearranges the film widely. Nine more had saddles whose filled level lay over r²SCAN's conduction edge or within 0.3 eV of it, and at least four of those ionised. Even with their electrons kept at the defect, the nine fell by 25% on average (17% in HSE06 at those structures), and two by over 75%. At the same structures, 31 r²SCAN barriers differed in VASP by 0.05 eV (root mean square; 6%). Against the RPA at the same structures, 36 barriers of defects with H were on average 12% lower in r²SCAN, and 7 to 8% in HSE06 and DD-PBE0, while HISS's scattered by 12%. For 24 of bare vacancies, the root mean square difference was 5% in HSE06 and DD-PBE0, 10% in r²SCAN and 14% in HISS. ", "lab_check": "We found no measurement of single hops in a film, or of H⁻'s, so only H⁺'s long-range diffusion was tested. For H⁺ in crystalline In₂O₃, HSE06's diffusivity at 450 °C was 6 times the measured one, within our bar of 30 times, but its activation energy was 44% (0.21 eV) too high, which misses our bar of 25%. In amorphous InGaZnO₄, HSE06's diffusivity (a geometric mean of eight cells) was off from four measured ones by a factor of 12 (from the logarithms' root mean square), within the bar of 30, being about 12 times too low at 100 °C and 19 times too high at 400. Its activation energy was 54% (0.44 eV) over the slope through those four, which misses the bar of 25%, and the other methods' were 46 to 68% over. The search was widened after the first comparison, in which HSE06 had a factor of 14 and 61%. The four are from one study, by way of a later paper's figure, of films rich in H whose ratio we took to be 1:1:1, and don't lie on one line: deuterium's slope up to 200 °C is 0.89 eV, and H's from 300 °C is 1.29. In crystalline ZnO, where we set no bar as measured slopes disagree, HSE06's diffusivity at 300 °C was about 85 times two measured ones, which traps may lower. Models of films' anneals and transistors' drift that were built on like calculations have missed their tests against measurements.", "cell": {"atoms": "In28 Ga28 Zn14 O98", "side_Å": 13.03, "film's_density_g/cm³": 5.88}, "site": "cell 6, site 159, an O that was chosen at random, apart from its cell's others", "charges": [{"charge": "+1", "start": {"hydrogen_is": "a hydroxyl", "hydrogen": [{"nearest_O_Å": 0.978, "next_O_Å": 1.89, "between_those_O_Å": 2.81, "nearest_O's_metals": "Zn at 2.15 Å (5 O), In at 2.15 Å (5 O), In at 2.33 Å (5 O)", "Bader_charge_e": 0.61}]}, "search": "32 relaxations at neighbouring places, 54 NEBs and 61 saddles, after pooling with another search in this cell", "hops": [{"hop": "the proton moves to another O", "saddles_on_the_way": 3, "H_moves_Å": [1.86], "film's_change": {"furthest_move": "Ga by 0.90 Å", "move_over_0.5_Å": "1 Ga, 2 Zn, 3 O and 1 In", "bonds_broken": "1 In–O, 1 Ga–O and 2 Zn–O", "bonds_made": "1 In–O, 1 Ga–O and 4 Zn–O"}, "saddle": {"its_unstable_mode_moves_most": "H", "hydrogen": [{"nearest_O_Å": 1.23, "next_O_Å": 1.3, "between_those_O_Å": 2.53, "nearest_O's_metals": "Ga at 1.94 Å (4 O), In at 2.16 Å (5 O)", "Bader_charge_e": 0.61}], "atoms_within_3.5_Å_of_the_moving_H_xyz": "H 0.00 0.00 0.00; O 0.42 -0.47 -1.06; O -0.30 0.54 1.15; Zn 1.46 0.38 1.96; Ga -0.41 0.49 -2.52; O -0.40 2.11 -1.67; In -2.20 -0.10 1.85; O 1.82 2.21 0.74; In 2.99 0.23 -0.80; In 1.03 -2.47 -1.60; Ga 1.14 2.79 -0.95; O -2.72 -1.55 0.46; O -3.06 1.15 0.28; Zn -2.00 2.55 -0.61; O 3.12 -0.30 1.18", "imaginary_wavenumber_cm⁻¹": 1244}, "end": {"hydrogen_is": "a hydroxyl", "hydrogen": [{"nearest_O_Å": 0.978, "next_O_Å": 2.13, "between_those_O_Å": 3.09, "nearest_O's_metals": "Zn at 2.04 Å (5 O), In at 2.18 Å (5 O), In at 2.25 Å (6 O)", "Bader_charge_e": 0.6}]}, "end_over_the_start_eV": {"r²SCAN": 0.02, "HSE06": 0.08, "DD-PBE0": 0.09, "HISS": 0.16, "HSE06, relaxed": 0.07}, "barrier_eV": {"r²SCAN": 0.77, "HSE06": 0.9, "DD-PBE0": 0.95, "HISS": 1.15, "HSE06, relaxed": 0.88}, "barrier's_range_across_methods": {"eV": 0.38, "percent_of_their_mean": 41}, "zero-point_change_eV": -0.2, "rates": {"100 °C": {"prefactor_THz": 92000.0, "log10_of_the_rate_per_second": {"r²SCAN": 6.6, "HSE06": 4.8, "DD-PBE0": 4.1, "HISS": 1.4, "HSE06, relaxed": 5.1}, "range_in_decades": 5.2, "H's_rate_over_D's": 7.6}, "250 °C": {"prefactor_THz": 13000.0, "log10_of_the_rate_per_second": {"r²SCAN": 8.7, "HSE06": 7.4, "DD-PBE0": 6.9, "HISS": 5.0, "HSE06, relaxed": 7.6}, "range_in_decades": 3.7, "H's_rate_over_D's": 3.6}, "400 °C": {"prefactor_THz": 5100.0, "log10_of_the_rate_per_second": {"r²SCAN": 9.9, "HSE06": 9.0, "DD-PBE0": 8.6, "HISS": 7.1, "HSE06, relaxed": 9.1}, "range_in_decades": 2.9, "H's_rate_over_D's": 2.7}}, "notes": ["Its prefactor is unusually large, as the modes are much softer at the saddle. The harmonic rate may be too high, or another of its saddles may limit it."]}, {"hop": "the proton moves to another O", "saddles_on_the_way": 3, "H_moves_Å": [2.39], "film's_change": {"furthest_move": "O by 0.95 Å", "move_over_0.5_Å": "5 O, 1 Ga, 1 Zn and 1 In", "bonds_broken": "2 In–O, 2 Ga–O and 3 Zn–O", "bonds_made": "1 In–O, 1 Ga–O and 3 Zn–O"}, "saddle": {"its_unstable_mode_moves_most": "H", "hydrogen": [{"nearest_O_Å": 1.196, "next_O_Å": 1.28, "between_those_O_Å": 2.4, "nearest_O's_metals": "Ga at 1.88 Å (4 O), In at 2.11 Å (5 O)", "Bader_charge_e": 0.59}], "atoms_within_3.5_Å_of_the_moving_H_xyz": "H 0.00 0.00 0.00; O 0.82 0.87 -0.03; O -0.33 -1.22 -0.15; In 1.85 -0.91 -0.51; Ga 0.25 2.11 -1.34; O -1.57 1.74 -1.58; O -2.22 0.00 1.81; In -1.32 -1.88 1.78; In -2.68 1.14 0.13; O 0.61 -1.42 2.67; In -1.88 -2.14 -1.52", "imaginary_wavenumber_cm⁻¹": 1080}, "end": {"hydrogen_is": "a hydroxyl", "hydrogen": [{"nearest_O_Å": 0.971, "next_O_Å": 2.19, "between_those_O_Å": 2.86, "nearest_O's_metals": "In at 2.18 Å (5 O), In at 2.36 Å (5 O), In at 2.50 Å (6 O)", "Bader_charge_e": 0.57}]}, "end_over_the_start_eV": {"r²SCAN": 0.37, "HSE06": 0.4, "DD-PBE0": 0.41, "HISS": 0.39, "HSE06, relaxed": 0.38}, "barrier_eV": {"r²SCAN": 1.08, "HSE06": 1.12, "DD-PBE0": 1.15, "HISS": 1.21, "HSE06, relaxed": 1.09}, "barrier's_range_across_methods": {"eV": 0.13, "percent_of_their_mean": 11}, "zero-point_change_eV": -0.13, "rates": {"100 °C": {"prefactor_THz": 23000.0, "log10_of_the_rate_per_second": {"r²SCAN": 1.7, "HSE06": 1.3, "DD-PBE0": 0.8, "HISS": 0.0, "HSE06, relaxed": 1.6}, "range_in_decades": 1.7, "H's_rate_over_D's": 5.3}, "250 °C": {"prefactor_THz": 6400.0, "log10_of_the_rate_per_second": {"r²SCAN": 5.4, "HSE06": 5.1, "DD-PBE0": 4.7, "HISS": 4.1, "HSE06, relaxed": 5.3}, "range_in_decades": 1.2, "H's_rate_over_D's": 3.1}, "400 °C": {"prefactor_THz": 3400.0, "log10_of_the_rate_per_second": {"r²SCAN": 7.4, "HSE06": 7.2, "DD-PBE0": 6.9, "HISS": 6.5, "HSE06, relaxed": 7.4}, "range_in_decades": 0.9, "H's_rate_over_D's": 2.4}}, "notes": ["Its prefactor is unusually large, as the modes are much softer at the saddle. The harmonic rate may be too high, or another of its saddles may limit it."]}, {"hop": "the proton moves to another O", "saddles_on_the_way": 5, "H_moves_Å": [3.49], "film's_change": {"furthest_move": "O by 1.00 Å", "move_over_0.5_Å": "8 O, 1 Ga, 2 Zn and 5 In", "bonds_broken": "5 In–O, 3 Ga–O and 2 Zn–O", "bonds_made": "4 In–O, 2 Ga–O and 5 Zn–O"}, "saddle": {"its_unstable_mode_moves_most": "H", "hydrogen": [{"nearest_O_Å": 1.195, "next_O_Å": 1.33, "between_those_O_Å": 2.53, "nearest_O's_metals": "Ga at 1.95 Å (4 O), In at 2.17 Å (5 O), In at 2.35 Å (5 O)", "Bader_charge_e": 0.6}], "atoms_within_3.5_Å_of_the_moving_H_xyz": "H 0.00 0.00 0.00; O -0.66 -0.06 0.99; O 0.81 0.03 -1.06; O -1.49 1.20 -1.15; Zn -0.68 -1.07 -2.11; O 1.77 -1.19 1.25; Ga -2.16 1.10 0.53; In 1.33 0.66 2.03; O 0.12 -2.42 -0.75; In -0.33 -2.18 1.29; In 0.44 1.88 -1.92; O 0.79 2.51 1.21; In 2.24 -1.61 -0.90", "imaginary_wavenumber_cm⁻¹": 1016}, "end": {"hydrogen_is": "a hydroxyl", "hydrogen": [{"nearest_O_Å": 0.968, "next_O_Å": 2.23, "between_those_O_Å": 2.68, "nearest_O's_metals": "In at 2.10 Å (5 O), In at 2.20 Å (6 O)", "Bader_charge_e": 0.56}]}, "end_over_the_start_eV": {"r²SCAN": 0.3, "HSE06": 0.39, "DD-PBE0": 0.4, "HISS": 0.47, "HSE06, relaxed": 0.38}, "barrier_eV": {"r²SCAN": 1.1, "HSE06": 1.17, "DD-PBE0": 1.18, "HISS": 1.23, "HSE06, relaxed": 1.17}, "barrier's_range_across_methods": {"eV": 0.13, "percent_of_their_mean": 11}, "zero-point_change_eV": -0.11, "other_saddles_that_slow_it": [{"over_r²SCAN's_highest_eV": {"r²SCAN": -0.04, "HSE06": -0.16, "DD-PBE0": -0.18, "HISS": -0.29}, "imaginary_wavenumber_cm⁻¹": 256, "zero-point_change_eV": 0.02, "prefactor_THz": {"100 °C": 8.3, "250 °C": 11.0, "400 °C": 13.0}}], "rates": {"100 °C": {"prefactor_THz": 690.0, "log10_of_the_rate_per_second": {"r²SCAN": -1.4, "HSE06": -1.2, "DD-PBE0": -1.2, "HISS": -1.7, "HSE06, relaxed": -1.1}, "range_in_decades": 0.6, "H's_rate_over_D's": 1.3}, "250 °C": {"prefactor_THz": 200.0, "log10_of_the_rate_per_second": {"r²SCAN": 2.8, "HSE06": 2.8, "DD-PBE0": 2.8, "HISS": 2.5, "HSE06, relaxed": 2.9}, "range_in_decades": 0.4, "H's_rate_over_D's": 1.4}, "400 °C": {"prefactor_THz": 110.0, "log10_of_the_rate_per_second": {"r²SCAN": 5.1, "HSE06": 5.1, "DD-PBE0": 5.1, "HISS": 4.8, "HSE06, relaxed": 5.1}, "range_in_decades": 0.3, "H's_rate_over_D's": 1.4}}, "notes": ["Its rates, and H's over D's (in r²SCAN), count the other saddle given too, while the barrier and the prefactor beside them are those of r²SCAN's highest alone. A height over it is from single points at both saddles, as the search left them, with spin tested only at a narrow gap. Relaxed HSE06 takes HSE06's."]}, {"hop": "the proton moves to another O", "saddles_on_the_way": 3, "H_moves_Å": [1.52], "film's_change": {"furthest_move": "Ga by 0.96 Å", "move_over_0.5_Å": "1 Ga, 3 O, 1 Zn and 1 In", "bonds_broken": "1 In–O, 1 Ga–O and 2 Zn–O", "bonds_made": "1 In–O, 1 Ga–O and 4 Zn–O"}, "saddle": {"its_unstable_mode_moves_most": "H", "hydrogen": [{"nearest_O_Å": 1.241, "next_O_Å": 1.25, "between_those_O_Å": 2.34, "nearest_O's_metals": "Ga at 1.89 Å (4 O), Ga at 1.95 Å (4 O), Zn at 2.07 Å (4 O)", "Bader_charge_e": 0.6}], "atoms_within_3.5_Å_of_the_moving_H_xyz": "H 0.00 0.00 0.00; O -0.41 1.10 -0.39; O 0.44 -1.07 -0.47; Ga -0.54 -0.16 -1.87; Ga 1.07 2.22 -0.03; O -0.62 0.34 2.68; O 1.70 1.67 1.65; O 2.36 1.31 -1.06; In 2.89 -0.38 0.00; Zn -2.11 2.01 0.39; Zn 1.20 -0.14 2.77; O -2.34 -0.43 -1.97; In 1.01 -3.09 -0.81; O 0.42 -0.36 -3.39; O -3.20 0.60 1.15", "imaginary_wavenumber_cm⁻¹": 1280}, "end": {"hydrogen_is": "a hydroxyl", "hydrogen": [{"nearest_O_Å": 1.016, "next_O_Å": 1.73, "between_those_O_Å": 2.71, "nearest_O's_metals": "Ga at 1.94 Å (4 O), Ga at 2.01 Å (4 O), Zn at 2.17 Å (4 O)", "Bader_charge_e": 0.63}]}, "end_over_the_start_eV": {"r²SCAN": 0.48, "HSE06": 0.55, "DD-PBE0": 0.57, "HISS": 0.66, "HSE06, relaxed": 0.54}, "barrier_eV": {"r²SCAN": 1.2, "HSE06": 1.22, "DD-PBE0": 1.24, "HISS": 1.31, "HSE06, relaxed": 1.21}, "barrier's_range_across_methods": {"eV": 0.12, "percent_of_their_mean": 9}, "zero-point_change_eV": -0.13, "rates": {"100 °C": {"prefactor_THz": 7000.0, "log10_of_the_rate_per_second": {"r²SCAN": -0.3, "HSE06": -0.7, "DD-PBE0": -1.0, "HISS": -1.9, "HSE06, relaxed": -0.5}, "range_in_decades": 1.6, "H's_rate_over_D's": 7.3}, "250 °C": {"prefactor_THz": 1300.0, "log10_of_the_rate_per_second": {"r²SCAN": 3.6, "HSE06": 3.3, "DD-PBE0": 3.1, "HISS": 2.5, "HSE06, relaxed": 3.4}, "range_in_decades": 1.1, "H's_rate_over_D's": 3.4}, "400 °C": {"prefactor_THz": 630.0, "log10_of_the_rate_per_second": {"r²SCAN": 5.8, "HSE06": 5.6, "DD-PBE0": 5.5, "HISS": 5.0, "HSE06, relaxed": 5.7}, "range_in_decades": 0.9, "H's_rate_over_D's": 2.6}}}], "notes": ["The search ended while the defect was still finding lower forms, so few of this one's hops were tried."]}, {"charge": "−1", "start": {"hydrogen_is": "H on metal", "hydrogen": [{"nearest_O_Å": 2.52, "its_metals": "Zn at 1.59 Å (2 O), In at 2.30 Å (5 O)", "Bader_charge_e": -0.42}]}, "search": "22 relaxations at neighbouring places, 22 NEBs and 25 saddles", "ionising": "It can give electrons to the conduction band, as it becomes a hydroxyl. In r²SCAN the lowest such way found has its top 0.98 eV over the start. That is only an upper bound, and has no rate, since the band lies well over its true edge at this k-point.", "hops": [{"hop": "H moves among the metals", "saddles_on_the_way": 1, "H_moves_Å": [2.83], "film's_change": {"furthest_move": "Zn by 1.33 Å", "move_over_0.5_Å": "1 Zn, 4 O and 1 In", "bonds_broken": "1 In–O and 2 Ga–O", "bonds_made": "2 In–O and 1 Zn–O"}, "saddle": {"its_unstable_mode_moves_most": "H", "hydrogen": [{"nearest_O_Å": 2.505, "its_metals": "Zn at 1.65 Å (3 O), In at 2.40 Å (5 O)", "Bader_charge_e": -0.46}], "atoms_within_3.5_Å_of_the_moving_H_xyz": "H 0.00 0.00 0.00; Zn 0.13 1.55 0.55; In 0.03 -2.39 0.16; In 2.36 -0.46 -0.62; O 1.70 -1.50 1.08; O -0.86 0.66 -2.37; O 1.24 -1.95 -1.64; O 0.94 1.43 2.28; O 1.15 2.26 -1.37; O -1.43 2.67 -0.07; O -1.47 -2.30 -1.43; In -2.61 -0.31 -1.65; Ga -0.71 2.57 -1.85; Ga 0.40 -0.40 -3.30; In 1.78 -0.41 2.83; O -3.31 -1.08 0.19", "imaginary_wavenumber_cm⁻¹": 139}, "end": {"hydrogen_is": "H on metal", "hydrogen": [{"nearest_O_Å": 2.686, "its_metals": "Zn at 1.64 Å (3 O), In at 1.88 Å (5 O)", "Bader_charge_e": -0.45}]}, "end_over_the_start_eV": {"r²SCAN": -0.36, "HSE06": -0.46, "DD-PBE0": -0.51, "HISS": -0.68, "HSE06, relaxed": -0.44}, "barrier_eV": {"r²SCAN": 0.28, "HSE06": 0.25, "DD-PBE0": 0.24, "HISS": 0.23, "HSE06, relaxed": 0.27}, "barrier's_range_across_methods": {"eV": 0.05, "percent_of_their_mean": 21}, "zero-point_change_eV": 0.0, "rates": {"100 °C": {"prefactor_THz": 1.8, "log10_of_the_rate_per_second": {"r²SCAN": 8.5, "HSE06": 8.8, "DD-PBE0": 9.0, "HISS": 9.2, "HSE06, relaxed": 8.7}, "range_in_decades": 0.7, "H's_rate_over_D's": 1.2}, "250 °C": {"prefactor_THz": 1.8, "log10_of_the_rate_per_second": {"r²SCAN": 9.5, "HSE06": 9.8, "DD-PBE0": 10.0, "HISS": 10.1, "HSE06, relaxed": 9.7}, "range_in_decades": 0.5, "H's_rate_over_D's": 1.2}, "400 °C": {"prefactor_THz": 1.8, "log10_of_the_rate_per_second": {"r²SCAN": 10.1, "HSE06": 10.4, "DD-PBE0": 10.5, "HISS": 10.5, "HSE06, relaxed": 10.3}, "range_in_decades": 0.4, "H's_rate_over_D's": 1.1}}}, {"hop": "from H on metal to a hydroxyl", "saddles_on_the_way": 1, "H_moves_Å": [1.79], "film's_change": {"furthest_move": "O by 0.43 Å", "bonds_broken": "1 In–O"}, "saddle": {"its_unstable_mode_moves_most": "H", "hydrogen": [{"nearest_O_Å": 1.343, "next_O_Å": 2.89, "between_those_O_Å": 2.77, "nearest_O's_metals": "Zn at 1.93 Å (4 O), Ga at 2.04 Å (5 O), In at 2.19 Å (5 O)", "its_metals": "Zn at 1.84 Å (2 O), In at 2.44 Å (5 O)", "Bader_charge_e": 0.07}], "atoms_within_3.5_Å_of_the_moving_H_xyz": "H 0.00 0.00 0.00; O -1.09 -0.63 -0.46; Zn 1.25 1.31 0.34; In -0.39 0.06 -2.41; Zn -2.63 0.20 0.37; O 0.35 -2.85 0.35; Ga -0.84 -2.53 -1.16; O 0.68 -1.91 -2.16; In 2.20 -1.90 -0.61; O -0.53 -1.04 2.94; O 0.71 3.04 -0.74; O -2.49 2.12 0.43; O 1.50 0.92 -2.83; Ga -0.46 -2.64 2.03; O -1.70 1.93 -2.32", "imaginary_wavenumber_cm⁻¹": 1330}, "end": {"hydrogen_is": "a hydroxyl", "hydrogen": [{"nearest_O_Å": 0.975, "next_O_Å": 2.33, "between_those_O_Å": 2.67, "nearest_O's_metals": "Zn at 1.95 Å (4 O), Ga at 2.19 Å (5 O), In at 2.28 Å (5 O)", "Bader_charge_e": 0.56}], "trapped_electrons": {"of_the_highest_filled_level": "Zn with 2 O has 24% (and gains 0.68 e), In with 5 O has 8% (and gains 0.22 e)", "closest_of_those_metals": "Zn–In at 3.15 Å, against 4.56 in the perfect film"}}, "end_over_the_start_eV": {"r²SCAN": 0.25, "HSE06": 0.16, "DD-PBE0": 0.2, "HISS": 0.35, "HSE06, relaxed": 0.16}, "barrier_eV": {"r²SCAN": 0.81, "HSE06": 0.9, "DD-PBE0": 0.97, "HISS": 1.23, "HSE06, relaxed": 0.9}, "barrier's_range_across_methods": {"eV": 0.42, "percent_of_their_mean": 44}, "zero-point_change_eV": -0.09, "rates": {"100 °C": {"prefactor_THz": 350.0, "log10_of_the_rate_per_second": {"HSE06": 2.4, "DD-PBE0": 1.5, "HISS": -2.0, "HSE06, relaxed": 2.4}, "range_in_decades": 4.5, "H's_rate_over_D's": 4.3}, "250 °C": {"prefactor_THz": 91.0, "log10_of_the_rate_per_second": {"HSE06": 5.3, "DD-PBE0": 4.6, "HISS": 2.1, "HSE06, relaxed": 5.3}, "range_in_decades": 3.2, "H's_rate_over_D's": 2.3}, "400 °C": {"prefactor_THz": 56.0, "log10_of_the_rate_per_second": {"HSE06": 7.0, "DD-PBE0": 6.5, "HISS": 4.6, "HSE06, relaxed": 7.0}, "range_in_decades": 2.5, "H's_rate_over_D's": 1.8}}, "notes": ["At the saddle, in r²SCAN, the highest filled level lies over the conduction edge or within 0.3 eV of it, so in a larger cell the band may take its electrons.", "At the end, in r²SCAN, the highest filled level lies over the conduction edge or within 0.3 eV of it, so in a larger cell the band may take its electrons."]}]}], "note_on_the_runs": "A run of rough relaxations has up to four, with the time of all and the steps of the longest.", "run_times": ["rough r²SCAN relaxations of a search, in our DFT code, 10 runs (169 atoms): 145 to 592 s each on 8 vCPUs (AMD EPYC).", "rough r²SCAN bands, with their saddles and descents, in our DFT code, 76 runs (169 atoms): 152 to 3,318 s each on 8 vCPUs (AMD EPYC, Intel Xeon).", "rough r²SCAN relaxations of a search, in our DFT code, 5 runs (169 atoms): 108 to 448 s each on 4 vCPUs (AMD EPYC).", "a rough r²SCAN saddle and its descents, in our DFT code (169 atoms): 490 s on 4 vCPUs (AMD EPYC).", "r²SCAN saddle search and single point, in our DFT code, 7 runs (169 atoms): 256 to 351 s each on 8 vCPUs (AMD EPYC, AMD EPYC 9755).", "single points in HSE06, DD-PBE0, HISS, with the search for lower states, in our DFT code, 7 runs (169 atoms): 39 to 48 s each on one H100.", "HSE06 saddle search and single point, in our DFT code, 3 runs (169 atoms): 34 to 38 s each on one H100.", "r²SCAN relaxation and single point, in our DFT code, 6 runs (169 atoms): 140 to 268 s each on 8 vCPUs (AMD EPYC, AMD EPYC 9755).", "HSE06 relaxation and single point, in our DFT code, 4 runs (169 atoms): 24 to 29 s each on one H100.", "the whole cell's rough r²SCAN force constants, by finite differences, in our DFT code, 6 runs (169 atoms): 190 to 210 s each on one H100.", "single points in HSE06, DD-PBE0, HISS, with the search for lower states, in our DFT code, 5 runs (169 atoms): 41 to 102 s each on one H200.", "HSE06 saddle search and single point, in our DFT code, 3 runs (169 atoms): 30 to 54 s each on one H200.", "the whole cell's rough r²SCAN force constants, by finite differences, in our DFT code, 4 runs (169 atoms): 171 to 208 s each on one H200.", "HSE06 relaxation and single point, in our DFT code, 2 runs (169 atoms): 21 to 29 s each on one H200.", "single points in r²SCAN, HSE06, DD-PBE0, HISS, with the search for lower states, in our DFT code, 4 runs (169 atoms): 41 to 50 s each on one H100."]}